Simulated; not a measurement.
{"formula": "Hf3TiAs2P2", "space_group": "P3m1", "property": "plasma frequency and Fermi velocity", "method": {"name": "r²SCAN", "program": "The DFT code and BoltzTraP2 26.3.1", "known_error": "In our tests on 28 metals, its plasma frequencies missed the measured ones by 13% in the median and were mostly too high, most of all in the magnets Fe and FeSn, at 1.7 and 2.6 times the measured."}, "notes": ["BoltzTraP2 interpolated the bands from 1230 irreducible k-points. The sums over the Fermi surface are at 300 K, without spin–orbit coupling. The plasma frequency is Drude's, unscreened. All electrons are taken to have one mean free path λ, which isn't calculated. Correlations that make electrons heavier are left out."], "structure": {"cell": {"a": 3.68, "c": 12.356}, "sites": [["Hf", "1a", 0, 0, 0], ["Hf", "1a", 0, 0, 0.2815], ["Hf", "1b", "1/3", "2/3", 0.512], ["Ti", "1b", "1/3", "2/3", 0.7834], ["As", "1a", 0, 0, 0.6523], ["As", "1b", "1/3", "2/3", 0.1409], ["P", "1c", "2/3", "1/3", 0.3966], ["P", "1c", "2/3", "1/3", 0.8846]], "relaxed_in": "r²SCAN", "starting_structure": "a calculated one from the Open Quantum Materials Database"}, "values": {"plasma_frequency_eV": 2.76, "rms_fermi_velocity_1e5_m_per_s": 4.35, "resistivity_times_mean_free_path_1e-16_ohm_m2": 30.8, "lowest_plasma_frequency_eV": 2.03, "highest_plasma_frequency_eV": 3.06, "resistivity_times_mean_free_path_along_best_axis_1e-16_ohm_m2": 25.7, "resistivity_times_mean_free_path_along_worst_axis_1e-16_ohm_m2": 50.3}, "ground_state": {"method": "r²SCAN", "program": "dft", "energy_above_hull_meV_per_atom": 4, "magnetic_order": "none"}, "notes_on_the_results": {"notes": ["The plasma frequency is 3.06 eV in the ab plane and 2.03 along c, with a root mean square of 2.76. On their own k-mesh, these sums have 0.28 states per eV and atom at the Fermi level.", "The resistivity times λ is 25.7 × 10⁻¹⁶ Ω m² in the ab plane and 50.3 along c, with a harmonic mean of 30.8."]}, "run_times": {"this_property": ["r²SCAN single point with band energies (8 atoms, 432 k-points, bands at 77 k-points): 31 s on 4 vCPUs (AMD EPYC).", "r²SCAN single point with band energies, 6 runs (8 atoms, 432 k-points): from 15 s (bands at 182 k-points) to 44 s (bands at 1,230 k-points) on 16 vCPUs (AMD EPYC), summing to 2.4 min.", "BoltzTraP2, band interpolation and Boltzmann transport, 4 runs (8 atoms, 8 bands): from 4 s (77 irreducible k-points) to 10 s (1,230 irreducible k-points) on 4 vCPUs (Intel Xeon), summing to 23 s.", "Together these used 42 vCPU-minutes."]}}